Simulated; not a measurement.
{"formula": "La3TaO7", "space_group": "Cmcm", "property": "surface energy and band edges", "of": {"face": "(1 0 1)", "termination": "half a plane of O, with O at 0.59 Å and O at 0.83 Å beneath it as cut"}, "method": {"name": "r²SCAN on a slab, with HSE06 for the band edges that are marked so", "program": "dft", "known_error": "In our tests on ten faces, ionisation energies were on average 0.4 eV off in HSE06 and 0.8 in r²SCAN, and up to 1.1 and 1.7 too low (MgO), and seven faces' affinities 0.3 and 0.4 eV off on average, and up to 0.9 and 1.2; the surface energy is untested."}, "notes": ["The band edges are the crystal's own, and leave out the face's states in the gap.", "The cut leaves half of one plane on each side, and a face that ends in a whole plane can have very different values.", "The cut breaks 13.5 La–O (2.44 to 2.75 Å) and 1.9 Ta–O (2.00 Å) bonds per nm², for the two new faces together.", "The slab is bare and stoichiometric. A learned potential (PET-OMat) chose its cut and starting positions, from which r²SCAN relaxed it, with its middle held. A reconstruction may have been missed.", "The values leave out spin–orbit coupling.", "The remaining notes are on the crystal's structure and ground state.", "In a wide-gap oxide of Ti, V, Nb, Ta, Mo or W, the gap in r²SCAN is typically 0 to 15% below the measured edge of absorption, by our tests."], "caution": "Some of these results are doubtful; see the notes after them.", "values": {"surface_energy_J_per_m2": 0.89, "ionisation_energy_eV": 6.03, "electron_affinity_eV": 2.05, "ionisation_energy_hse06_eV": 6.7, "electron_affinity_hse06_eV": 1.67, "gap_at_face_eV": 3.84, "filled_surface_states_above_valence_top_eV": 0.14, "tensile_surface_stress_averaged_over_directions_N_per_m": 1.2, "outer_atoms_move_out_from_slab_middle_A": {"O": -0.44}}, "structure": {"cell": {"a": 11.198, "b": 7.58, "c": 7.778}, "sites": [["La", "4a", 0, 0, 0], ["La", "8g", 0.2269, 0.2982, 0.25], ["Ta", "4b", 0, 0.5, 0], ["O", "4c", 0, 0.4375, 0.25], ["O", "8g", 0.1301, 0.0246, 0.25], ["O", "16h", 0.1242, 0.315, 0.533]], "relaxed_in": "r²SCAN", "starting_structure": "a calculated one from the Materials Project", "slab": {"atoms": 132, "thickness_A": 19.2, "surface_cell": {"a": 7.58, "b": 13.63, "gamma": 90.0}}}, "ground_state": {"method": "r²SCAN", "program": "dft", "energy_above_hull_meV_per_atom": 0, "magnetic_order": "none"}, "notes_on_the_results": {"notes": ["Relaxing moves O atoms by up to 1.4 Å, so the values are of a face that has rearranged, and may no longer end as it was cut.", "The remaining notes are on the crystal's structure and ground state.", "Learned potentials relaxed some other structures of this formula and put them higher, and DFT didn't calculate them, so one may still be lower."]}, "run_times": {"this_property": ["The learned potential PET-OMat, first guess at the structure, which DFT may not use (22 atoms): 9 s on 4 vCPUs (Intel Xeon).", "The learned potential PET-OMat, screening and relaxations of candidate slabs, 3 runs (at most 128 atoms): from 3.5 min (1 face) to 12 min (13 faces) on 16 vCPUs (AMD EPYC), summing to 19 min.", "r²SCAN relaxation in a fixed cell, 6 runs (cell with vacuum): from 89 s (44 atoms, 9 k-points, 8 steps) to 34 min (132 atoms, 6 k-points, 10 steps) on 16 vCPUs, summing to 74 min.", "r²SCAN single point, 10 runs (cell with vacuum): from 16 s (44 atoms, 4 k-points) to 3.6 min (132 atoms, 6 k-points) on 16 vCPUs, summing to 12 min.", "r²SCAN single point, 4 runs: from 6 s (22 atoms, 36 k-points) to 30 s (44 atoms, 4 k-points, cell with vacuum) on 4 vCPUs (AMD EPYC), summing to 58 s.", "r²SCAN single point with band energies, 3 runs (cell with vacuum): from 2.6 min (66 atoms, 9 k-points, bands at 13 k-points) to 19 min (132 atoms, 6 k-points, bands at 17 k-points) on 16 vCPUs, summing to 27 min.", "r²SCAN single point with band energies (22 atoms, 3×3×3 k-mesh, bands at 1 k-point): 6 s on 4 vCPUs (AMD EPYC).", "HSE06 single point with band energies (22 atoms, 3×3×3 k-mesh, bands at 4 k-points): 1.9 min on 16 vCPUs (AMD EPYC).", "HSE06 single point (88 atoms, 2 k-points, cell with vacuum): 92 min on 32 vCPUs (Intel Xeon).", "HSE06 single point, 2 runs (44 atoms, 4 k-points, cell with vacuum): 12 to 17 min each on 16 vCPUs (Intel Xeon).", "Together these used 93 vCPU-hours.", "These runs were for 3 cuts of its faces together."]}}